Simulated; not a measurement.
{"formula": "BaPuCl4", "space_group": "C2/c", "property": "magnetic ground state among collinear orders", "method": {"name": "r²SCAN+U (U = 1 eV on Pu)", "program": "dft", "known_error": "Our tests don't give its error for the magnetic order of a compound of Np or Pu, and it can choose the wrong order, or give one to a crystal that really has none."}, "notes": ["The moments are spins alone, and a site's is that within a sphere whose radius is about 0.4 of its atom's shortest bond.", "The values with spin–orbit coupling rest on a further run, with no atom moved and the spins started along c. All the others leave it out. A small change in an actinide's spin doesn't show that the coupling matters little.", "In our tests, r²SCAN+U put plutonium's dihalides, Pu₂Cl₅ and Pu₂Br₅ 40 to 110 meV per atom below mixtures of the metal and the trihalide. That is doubtful, since a study of the phase diagram of Pu and PuCl₃ found no lower chloride (Los Alamos report LADC-5728).", "The moments on plutonium are the spins alone, without the orbital moment, which opposes the spin and is usually as large or larger. The real moments on plutonium, and their order, may be quite different, or they may vanish. With five 5f electrons plutonium's real moment is about 1 μB at most, and with six it is zero, so a larger spin here doesn't mean a larger real moment.", "The ground state's two gaps alone don't show whether spin–orbit coupling has inverted the bands.", "With spin–orbit coupling a gap in r²SCAN+U is usually too narrow, unless the bands are inverted, so it needn't be nearer the real one than the gap without."], "caution": "Some of these results are doubtful; see the notes after them.", "values": {"magnetic_order": "ferromagnetic", "kind_of_order_is_decided_in_this_method": false, "net_moment_μB_per_formula_unit": 6.0, "magnetisation_T": 0.39, "site_moments_μB": {"Pu": 5.42}, "with_spin_orbit": {"sizes_of_spin_moments_μB": {"Pu": 5.27}, "net_spin_moment_μB_per_formula_unit": 5.88}, "without_it_on_the_same_k_points": {"sizes_of_spin_moments_μB": {"Pu": 5.42}, "net_spin_moment_μB_per_formula_unit": 6.0}, "list_of_orders": [{"order": "parallel spins", "energy_meV_per_magnetic_atom": 0}, {"order": "spins opposed in none of the Pu–Pu pairs at 3.36 Å and all at 7.77 Å", "energy_meV_per_magnetic_atom": 0.1}, {"order": "spins opposed in none of the Pu–Pu pairs at 3.36 Å and half at 7.77 Å", "energy_meV_per_magnetic_atom": 0.2}, {"order": "spins opposed in half of the Pu–Pu pairs at 3.36 Å and none at 7.77 Å", "energy_meV_per_magnetic_atom": 234}, {"order": "spins opposed in all of the Pu–Pu pairs at 3.36 Å and half at 7.77 Å", "energy_meV_per_magnetic_atom": 324}]}, "structure": {"cell": {"a": 9.295, "b": 13.459, "c": 6.725, "beta": 122.32}, "sites": [["Ba", "4e", 0, 0.1379, 0.25], ["Pu", "4e", 0, 0.503, 0.25], ["Cl", "8f", 0.1107, 0.3286, 0.5728], ["Cl", "8f", 0.2044, 0.0578, 0.7735]], "relaxed_in": "r²SCAN+U (U = 1 eV on Pu)", "starting_structure": "a calculated one from the Alexandria database"}, "ground_state": {"method": "r²SCAN+U", "program": "dft", "energy_above_hull_meV_per_atom": 0}, "notes_on_the_results": {"notes": ["By their coarse meshes of k-points, the list's energies can be several meV off.", "The lowest calculated mixture of competing phases rests on the fitted energy of Pu, with which that metal's compounds can be off by 1 eV for each of its atoms. Alloys and other metal-rich compounds of Pu are left out in r²SCAN+U, and one of them might lower the mixture.", "The magnetic order is undecided, since the lowest states are too close to rank with confidence. One of them has opposed spins and no net moment, and the values are for another.", "This is the lowest state found from nine collinear starts. The list's distances and energies, per Pu, are from rougher runs with fewer k-points, on the structure relaxed from parallel spins. With the full k-points, and relaxed only where that promised a gain, the best other state lies 0.2 meV per Pu higher. The list leaves out further states, from +234 up. In the list, the state at +234 is a metal.", "The electrons with a U may settle in several states, and this is the lowest that a search found in this cell."]}}